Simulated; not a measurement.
{"formula": "Ca2NiCu4Ga3", "space_group": "P-4m2", "property": "plasma frequency and Fermi velocity", "method": {"name": "r²SCAN", "program": "The DFT code and BoltzTraP2 26.3.1", "known_error": "In our tests on 28 metals, its plasma frequencies missed the measured ones by 13% in the median and were mostly too high, most of all in the magnets Fe and FeSn, at 1.7 and 2.6 times the measured."}, "notes": ["BoltzTraP2 interpolated the bands from 315 irreducible k-points. The sums over the Fermi surface are at 300 K, without spin–orbit coupling. The plasma frequency is Drude's, unscreened. All electrons are taken to have one mean free path λ, which isn't calculated. Correlations that make electrons heavier are left out."], "structure": {"cell": {"a": 4.022, "c": 10.367}, "sites": [["Ca", "2g", 0, 0.5, 0.2442], ["Ni", "1a", 0, 0, 0], ["Cu", "1c", 0.5, 0.5, 0.5], ["Cu", "1d", 0, 0, 0.5], ["Cu", "2g", 0, 0.5, 0.868], ["Ga", "1b", 0.5, 0.5, 0], ["Ga", "2g", 0, 0.5, 0.6329]], "relaxed_in": "r²SCAN", "starting_structure": "a calculated one from the Alexandria database"}, "values": {"plasma_frequency_eV": 5.55, "rms_fermi_velocity_1e5_m_per_s": 6.52, "resistivity_times_mean_free_path_1e-16_ohm_m2": 10.8, "lowest_plasma_frequency_eV": 4.13, "highest_plasma_frequency_eV": 6.14, "resistivity_times_mean_free_path_along_best_axis_1e-16_ohm_m2": 8.92, "resistivity_times_mean_free_path_along_worst_axis_1e-16_ohm_m2": 19.0}, "ground_state": {"method": "r²SCAN", "program": "dft", "energy_above_hull_meV_per_atom": 97, "magnetic_order": "none"}, "notes_on_the_results": {"notes": ["The plasma frequency is 6.14 eV in the ab plane and 4.13 along c, with a root mean square of 5.55. On their own k-mesh, these sums have 0.46 states per eV and atom at the Fermi level.", "The resistivity times λ is 8.92 × 10⁻¹⁶ Ω m² in the ab plane and 19.0 along c, with a harmonic mean of 10.8."]}, "run_times": {"this_property": ["r²SCAN single point with band energies (10 atoms, 256 k-points, bands at 56 k-points): 36 s on 4 vCPUs (Intel Xeon).", "r²SCAN single point with band energies, 4 runs (10 atoms, 256 k-points): from 15 s (bands at 135 k-points) to 31 s (bands at 320 k-points) on 16 vCPUs (AMD EPYC), summing to 96 s.", "BoltzTraP2, band interpolation and Boltzmann transport, 3 runs (10 atoms, 9 bands): from 6 s (56 irreducible k-points) to 12 s (315 irreducible k-points) on 4 vCPUs (AMD EPYC), summing to 27 s.", "Together these used 30 vCPU-minutes."]}}